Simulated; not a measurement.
{"formula": "Sc3Ir2Si4", "space_group": "Pnma", "property": "electric field gradients and quadrupole couplings", "method": {"name": "r²SCAN", "program": "dft", "known_error": "These runs use's own PAW data, which differ from the ground state's."}, "notes": ["The gradients are for atoms at rest. Vzz is the tensor's principal value of largest size. A coupling is the size of eQVzz/h, for the isotope's tabulated quadrupole moment Q (Stone, IAEA, INDC(NDS)-0833, 2021). A site's number counts its element's sites in the structure's order.", "Spin–orbit coupling is left out, which can move the gradients at and beside Ir. In our tests it moved some heavy elements' by next to nothing, and Bi's in Bi₂Se₃ by over half."], "caution": "Some of these results are doubtful; see the notes after them.", "structure": {"cell": {"a": 11.716, "b": 4.059, "c": 12.357}, "sites": [["Sc", "4c", 0.0189, 0.25, 0.1909], ["Sc", "4c", 0.2434, 0.25, 0.3455], ["Sc", "4c", 0.2956, 0.25, 0.0803], ["Ir", "4c", 0.4097, 0.25, 0.5227], ["Ir", "4c", 0.4451, 0.25, 0.8678], ["Si", "4c", 0.0615, 0.25, 0.4713], ["Si", "4c", 0.1082, 0.25, 0.928], ["Si", "4c", 0.1236, 0.25, 0.7307], ["Si", "4c", 0.3261, 0.25, 0.699]], "relaxed_in": "r²SCAN", "starting_structure": "a guess, made by putting other elements into another crystal's structure, and relaxing or resizing it with learned potentials"}, "values": {"sites": {"Sc1": {"Vzz_1e21_V_per_m2": 1.6, "asymmetry": 0.57, "isotope": "45Sc", "quadrupole_coupling_size_MHz": 8.53, "highest_NQR_line_MHz": 1.76}, "Sc2": {"Vzz_1e21_V_per_m2": 2.08, "asymmetry": 0.99, "isotope": "45Sc", "quadrupole_coupling_size_MHz": 11.1, "highest_NQR_line_MHz": 2.12}, "Sc3": {"Vzz_1e21_V_per_m2": -2.19, "asymmetry": 0.72, "isotope": "45Sc", "quadrupole_coupling_size_MHz": 11.6, "highest_NQR_line_MHz": 2.36}, "Ir1": {"Vzz_1e21_V_per_m2": -19.7, "asymmetry": 0.49, "Vzz_axis": "along c", "isotope": "191Ir", "quadrupole_coupling_size_MHz": 389, "highest_NQR_line_MHz": 202}, "Ir2": {"Vzz_1e21_V_per_m2": 13.6, "asymmetry": 0.61, "Vzz_axis": "at 80° to its shortest bond (to Si)", "isotope": "191Ir", "quadrupole_coupling_size_MHz": 269, "highest_NQR_line_MHz": 143}, "Si1": {"Vzz_1e21_V_per_m2": -2.4, "asymmetry": 0.8}, "Si2": {"Vzz_1e21_V_per_m2": -2.83, "asymmetry": 0.57}, "Si3": {"Vzz_1e21_V_per_m2": 2.19, "asymmetry": 0.57}, "Si4": {"Vzz_1e21_V_per_m2": 2.91, "asymmetry": 0.07}}}, "ground_state": {"method": "r²SCAN", "program": "dft", "energy_above_hull_meV_per_atom": 2, "magnetic_order": "none"}, "notes_on_the_results": {"notes": ["At Ir2, a coarser mesh of k-points changes the gradient by 7%.", "By Löwdin's projections in the DFT code, Ir1's d orbitals hold 8.12 electrons, and dxy + dx²−y² − (dxz + dyz)/2 − dz² is −0.08, with z along the axis of Vzz; Ir2's d orbitals hold 8.14 electrons, and dxy + dx²−y² − (dxz + dyz)/2 − dz² is −0.02, with z along the axis of Vzz. These counts move charge from anions to cations, so they compare only between sites with like neighbours, and to about 0.03 electron. A positive imbalance makes Vzz more positive, but uneven p orbitals, which aren't counted, often outweigh it.", "The gradient at Ir1 and Ir2 is less sure than the known error says.", "At Sc1, Sc2, Sc3, Si1, Si2, Si3 and Si4, a coarser mesh of k-points may change the gradient by up to a quarter, or by 0.04 × 10²¹ V/m² where it is small.", "Where the asymmetry is near 1, Vzz's sign and axis say little.", "The remaining notes are on the crystal's structure and ground state.", "Learned potentials relaxed some other structures of this formula and put them higher, and DFT didn't calculate them, so one may still be lower."]}, "run_times": {"this_property": ["r²SCAN single point with electric field gradients (36 atoms, 162 k-points): 2.0 min on 4 vCPUs (Intel Xeon).", "r²SCAN single point with electric field gradients on a coarser k-mesh as a check (36 atoms, 90 k-points): 41 s on 4 vCPUs (AMD EPYC).", "r²SCAN single point (36 atoms, 162 k-points): 83 s on 16 vCPUs (Intel Xeon).", "Together these used 33 vCPU-minutes."]}}